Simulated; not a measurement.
{"formula": "Zn5SeS4", "space_group": "I-4m2", "property": "infrared spectrum", "method": {"name": "r²SCAN, from the harmonic vibrations at Γ and the Born charges", "program": "dft", "known_error": "In our tests of r²SCAN on 200 measured infrared and Raman lines of 41 crystals, half of the frequencies were within 1.6% and nine in ten within 7%, soft ones worst, but no intensity was compared with a measurement."}, "notes": ["By symmetry, the optical modes are 4A1, seen in Raman spectra alone; and 5B2 + 9E, seen in both Raman and infrared spectra.", "Only a few kinds of bond are examined in naming a mode's motion, so it may also stretch others.", "The lines are at their harmonic, transverse frequencies. Stability away from Γ wasn't calculated. Intensities are areas, averaged over directions and for a mole of the formula as it's written. A relative one has the largest as 100, and is null where symmetry forbids the line. Brackets give the direction of the field that is absorbed. Only the main shares of the kinetic energy are given.", "The remaining notes are on the crystal's structure and ground state.", "The gap in r²SCAN is typically 20 to 30% too narrow, by our tests."], "structure": {"cell": {"a": 3.851, "c": 27.201}, "sites": [["Zn", "2a", 0, 0, 0], ["Zn", "4e", 0, 0, 0.1957], ["Zn", "4e", 0, 0, 0.4022], ["Se", "2c", 0, 0.5, 0.25], ["S", "4f", 0, 0.5, 0.0489], ["S", "4f", 0, 0.5, 0.6468]], "relaxed_in": "r²SCAN", "starting_structure": "a calculated one from the Materials Project"}, "values": {"infrared_active_lines": 14, "strongest_line_cm-1": 273, "its_intensity_km_per_mol": 1401, "total_intensity_km_per_mol": 2547, "highest_polar_longitudinal_frequency_cm-1": 335, "lines": [{"frequency_cm-1": 62, "symmetry": "E (⊥ c)", "relative_intensity": 0, "raman_active": true, "kinetic_energy": "Zn 64%, Se 24%"}, {"frequency_cm-1": 68, "symmetry": "E (⊥ c)", "relative_intensity": 0, "raman_active": true, "kinetic_energy": "Zn 75%, S 23%"}, {"frequency_cm-1": 85, "symmetry": "E (⊥ c)", "relative_intensity": 0, "raman_active": true, "kinetic_energy": "Zn 79%, S 16%"}, {"frequency_cm-1": 92, "symmetry": "E (⊥ c)", "relative_intensity": 0, "raman_active": true, "kinetic_energy": "Zn 83%, S 16%"}, {"frequency_cm-1": 109, "symmetry": "B2 (∥ c)", "relative_intensity": 0, "raman_active": true, "kinetic_energy": "Zn 61%, Se 25%"}, {"frequency_cm-1": 118, "symmetry": "A1", "relative_intensity": null, "raman_active": true, "kinetic_energy": "Zn 74%, S 26%"}, {"frequency_cm-1": 191, "symmetry": "B2 (∥ c)", "relative_intensity": 0, "raman_active": true, "kinetic_energy": "Zn 83%"}, {"frequency_cm-1": 198, "symmetry": "A1", "relative_intensity": null, "raman_active": true, "kinetic_energy": "Zn 93%"}, {"frequency_cm-1": 216, "symmetry": "E (⊥ c)", "relative_intensity": 19, "raman_active": true, "kinetic_energy": "Se 52%, Zn 48%", "motion": "stretches Zn–Se"}, {"frequency_cm-1": 235, "symmetry": "B2 (∥ c)", "relative_intensity": 22, "raman_active": true, "kinetic_energy": "Zn 50%, Se 43%", "motion": "stretches Zn–Se"}, {"frequency_cm-1": 273, "symmetry": "E (⊥ c)", "relative_intensity": 100, "raman_active": true, "kinetic_energy": "S 69%, Zn 30%", "motion": "stretches Zn–S"}, {"frequency_cm-1": 282, "symmetry": "E (⊥ c)", "relative_intensity": 0, "raman_active": true, "kinetic_energy": "S 76%, Zn 24%", "motion": "stretches Zn–S"}, {"frequency_cm-1": 283, "symmetry": "B2 (∥ c)", "relative_intensity": 38, "raman_active": true, "kinetic_energy": "S 68%, Zn 25%", "motion": "stretches Zn–S"}, {"frequency_cm-1": 294, "symmetry": "E (⊥ c)", "relative_intensity": 3, "raman_active": true, "kinetic_energy": "S 80%, Zn 19%", "motion": "stretches Zn–S"}, {"frequency_cm-1": 304, "symmetry": "E (⊥ c)", "relative_intensity": 0, "raman_active": true, "kinetic_energy": "S 84%, Zn 16%", "motion": "stretches Zn–S"}, {"frequency_cm-1": 324, "symmetry": "A1", "relative_intensity": null, "raman_active": true, "kinetic_energy": "S 93%", "motion": "stretches Zn–S"}, {"frequency_cm-1": 329, "symmetry": "B2 (∥ c)", "relative_intensity": 0, "raman_active": true, "kinetic_energy": "S 81%, Zn 19%", "motion": "stretches Zn–S"}, {"frequency_cm-1": 333, "symmetry": "A1", "relative_intensity": null, "raman_active": true, "kinetic_energy": "S 74%, Zn 26%", "motion": "stretches Zn–S"}]}, "ground_state": {"method": "r²SCAN", "program": "dft", "energy_above_hull_meV_per_atom": 6, "magnetic_order": "none"}, "notes_on_the_results": {"notes": ["The Born charges, as means over directions and each element's atoms, are 2.00 for Zn, −1.84 for Se and −2.04 for S."]}, "run_times": {"this_property": ["r²SCAN DFPT Γ-point phonons, permittivity and Born charges with their ground state (10 atoms, 81 k-points, further k-points of its own for the field's response): 33 s on 16 vCPUs (AMD EPYC)."]}}